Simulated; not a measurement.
{"formula": "Hf2MoCo", "space_group": "P4/mmm", "property": "relaxed structure and formation energy", "method": {"name": "r²SCAN", "program": "dft", "known_error": "On magnetic metals in our tests, it missed measured formation enthalpies by 0.08 eV per atom and volumes by 2% on average. Its competing phases and elements may have used any of our builds. Put on one zero, their energies agreed within 0.13 meV per atom in nine of ten, but about one magnetic run in fifty ended in another state."}, "notes": ["A learned potential took the relaxation's first steps, and DFT finished it. No distortion of lower symmetry was looked for, except any that an order of spins or orbitals brings, so the crystal may be unstable against one.", "The values with spin–orbit coupling rest on a further run, with no atom moved and the spins started along c. All the others leave it out.", "The hull is built from a list of measured and predicted phases of these elements, in the same method. Most of those were relaxed by a learned potential and then loosely by DFT, which in a few left the potential's cell as it was.", "In our tests the cohesive energies of 22 transition metals missed by 0.4 eV per atom on average, and a compound carries its elements' errors in proportion.", "The states at the Fermi level are averaged over about 0.1 eV.", "The formation energy is relative to hcp Hf, bcc Mo and ferromagnetic fcc Co (lower in r²SCAN than its usual form).", "r²SCAN puts the magnetic metals Cr, Fe and Co too low in energy beside many of their compounds, so one that has been made can seem unstable, most of all where that element is among its competing phases. In our tests, the formation energies of CoSb, Co₂P, Zr₂Co, HfCo₂, FeGe, FeSi and Cr₃Si lay about 0.1 to 0.2 eV per atom above measured ones, but those of Pt's alloys with Cr or Fe (CrPt₃, FePt, FePt₃ and Fe₃Pt) lay about as far below.", "r²SCAN can give a metal moments that are too large, or that the real one lacks, and can choose the wrong order."], "structure": {"cell": {"a": 4.567, "c": 3.245}, "sites": [["Hf", "2e", 0, 0.5, 0.5], ["Mo", "1a", 0, 0, 0], ["Co", "1c", 0.5, 0.5, 0]], "relaxed_in": "r²SCAN", "before_relaxation": {"source": "a calculated one from the Alexandria database", "space_group": "P4/mmm", "cell": {"a": 4.561, "c": 3.263}, "sites": [["Hf", "2e", 0, 0.5, 0.5], ["Mo", "1a", 0, 0, 0], ["Co", "1c", 0.5, 0.5, 0]]}}, "values": {"formation_energy_eV_per_atom": -0.151, "energy_above_hull_meV_per_atom": 123, "cohesive_energy_eV_per_atom": 5.92, "band_gap_eV": 0.0, "states_at_fermi_level_per_eV_per_atom": 0.76, "unenhanced_sommerfeld_coefficient_mJ_per_K2_per_mol_of_atoms": 1.78, "density_g_per_cm3": 12.56, "volume_Å3_per_atom": 16.92, "magnetic_order": "antiferromagnetic", "kind_of_order_is_decided_in_this_method": true, "net_moment_μB_per_formula_unit": 0.0, "formation_energy_with_spin_orbit_eV_per_atom": -0.158, "band_gap_with_spin_orbit_eV": 0.0, "states_at_fermi_level_with_spin_orbit_per_eV_per_atom": 0.77, "dimensions_of_bonding": 3, "is_polar": false, "nearest_neighbours_Å": {"Hf–Co": 2.8, "Hf–Mo": 2.8}, "neighbours": {"Hf": "4 Mo at 2.80 Å, 4 Co at 2.80 Å and 6 Hf (4 at 3.23 and 2 at 3.25 Å)", "Mo": "8 Hf at 2.80 Å, 4 Co at 3.23 Å and 2 Mo at 3.25 Å", "Co": "8 Hf at 2.80 Å, 4 Mo at 3.23 Å and 2 Co at 3.25 Å"}, "lowest_mixture_of_other_formulas": [{"formula": "HfCo", "space_group": "Pm-3m", "share_of_atoms": 0.458, "formation_energy_eV_per_atom": -0.412, "structure_is_from": "the Materials Project"}, {"formula": "Hf9Mo4Co", "space_group": "P6_3/mmc", "share_of_atoms": 0.292, "formation_energy_eV_per_atom": -0.148, "structure_is_from": "the Materials Project"}, {"formula": "HfMo2", "space_group": "Fd-3m", "share_of_atoms": 0.25, "formation_energy_eV_per_atom": -0.166, "structure_is_from": "the Materials Project"}], "energy_above_that_mixture_meV_per_atom": 123}, "notes_on_the_results": {"notes": ["Another structure of this formula, one built by analogy with a form of Hf₂MoRh, in space group Fm-3m, lies 10 meV per atom above the crystal."]}, "run_times": {"relaxation_and_ground_state": ["The learned potential PET-OMat, first guess at the structure, which DFT may not use (4 atoms): 11 s on 4 vCPUs (AMD EPYC).", "r²SCAN single point, 14 runs: from 7 s (4 atoms, 175 k-points, spin-polarised) to 50 s (8 atoms, 360 k-points, spin-polarised, light settings) on 4 vCPUs (Intel Xeon), summing to 4.3 min.", "r²SCAN single point, 5 runs (spin-polarised): from 14 s (16 atoms, 200 k-points, light settings) to 37 s (8 atoms, 1,584 k-points) on 16 vCPUs (Intel Xeon), summing to 2.1 min.", "r²SCAN relaxation (4 atoms, 512 k-points, spin-polarised, 5 steps): 19 s on 4 vCPUs (Intel Xeon).", "r²SCAN relaxation, 3 runs (spin-polarised, 4 steps): from 37 s (4 atoms, 3,168 k-points) to 48 s (8 atoms, 1,584 k-points) on 16 vCPUs (Intel Xeon), summing to 2.2 min.", "r²SCAN single point with band energies (8 atoms, 1,584 k-points, bands at 169 k-points, spin-polarised): 56 s on 16 vCPUs (Intel Xeon).", "r²SCAN single point with density of states (8 atoms, 225 k-points, 1,800-point k-mesh for the density of states, spin-polarised): 40 s on 16 vCPUs (Intel Xeon).", "r²SCAN+SOC single point with density of states (8 atoms, 225 k-points, 1,800-point k-mesh for the density of states): 58 s on 16 vCPUs (Intel Xeon).", "Together these used 2.1 vCPU-hours."]}}